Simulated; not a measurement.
{"formula": "Co3PdAl4", "space_group": "P4/mmm", "property": "Bader charges", "method": {"name": "r²SCAN, with Bader's analysis of the density", "program": "our DFT code", "known_error": "In our tests on over 100 crystals, our DFT code's and VASP's mean charges of an element differed by 0.01 e in the median, and by about 0.3 e at most, in perchlorates, where our DFT code's match a calculation with all the electrons."}, "notes": ["A Bader charge is not an oxidation state: in a salt it's usually smaller, and in an alloy it also counts how the atoms share the space.", "Our own script averages the atoms' charges, and gives any maximum of the density on a bond between two like atoms of a non-metal or metalloid to those atoms.", "Electrons between the atoms, as in an electride, count as an atom's unless the density has a maximum there.", "The remaining notes are on the crystal's structure and ground state.", "r²SCAN puts the magnetic metals Cr, Fe and Co too low in energy beside many of their compounds, so one that has been made can seem unstable, most of all where that element is among its competing phases.", "r²SCAN can give a metal moments that are too large, or that the real one lacks, and can choose the wrong order."], "caution": "The crystal's structure or ground state is in some doubt; see the notes after the results.", "structure": {"cell": {"a": 2.878, "c": 11.741}, "sites": [["Co", "1a", 0, 0, 0], ["Co", "2g", 0, 0, 0.2423], ["Pd", "1b", 0, 0, 0.5], ["Al", "2h", 0.5, 0.5, 0.1196], ["Al", "2h", 0.5, 0.5, 0.3577]], "relaxed_in": "r²SCAN", "starting_structure": "a calculated one from the Alexandria database"}, "values": {"mean_charges_e": {"Co": -2.04, "Pd": -1.65, "Al": 1.94}, "mean_basin_volumes_Å3": {"Co": 18.3, "Pd": 20.4, "Al": 5.5}}, "ground_state": {"method": "r²SCAN", "program": "our DFT code", "energy_above_hull_meV_per_atom": 21, "magnetic_order": "antiferromagnetic"}, "notes_on_the_results": {"notes": ["The remaining notes are on the crystal's structure and ground state.", "In its magnetic order, a distortion strains the crystal by up to 1.3%, which is averaged out in the structure that is given."]}, "run_times": {"this_property": ["Our DFT code, r²SCAN single point with Bader charges (16 atoms, 512 k-points, spin-polarised): 84 s on 16 vCPUs (AMD EPYC)."]}}